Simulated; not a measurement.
{"formula": "Cu2GaAlSe4", "space_group": "I-42m", "property": "lattice thermal conductivity", "of": {"temperature_K": 600}, "method": {"name": "the phonons' Boltzmann equation with three-phonon, four-phonon and isotope scattering, and wave-like tunnelling between branches, on forces from r²SCAN", "program": "The DFT code, phono3py 4.13 and FourPhonon 1.3, with our own scripts for the force constants", "known_error": "In our test of r²SCAN near 300 K on 7 crystals with such strongly damped phonons, it was typically a factor of 1.4 from the measured value, and mostly too low."}, "notes": ["Ga and Al are ordered here on sites with like surroundings, over which a real sample may mix them at random. The conductivity is the ordered model's. Scattering by disorder is left out, so the disordered alloy's may be several times lower, above all where it mixes unlike masses.", "The conductivity is a mean over directions, for the perfect lattice as it is at 0 K, whether or not that survives to this temperature.", "The force constants were fitted to the forces in 140 randomly displaced supercells, with Born charges found by perturbation theory with r²SCAN.", "The strongest bonds set the cubic forces' share, which says little of a loosely held atom.", "The carriers' medians are weighted by the heat that each mode carries, and that of the free path needn't be the product of the other two. These medians follow whichever modes still carry the heat, so more scattering can raise them.", "Branches are counted from the lowest at each wavevector.", "The phonons' mesh has 1,210 wavevectors, and a listed mode's share of the heat is that of all its equivalent wavevectors together. The modes nearest Γ also stand for the longer waves that the mesh misses, so their shares, and those of the lowest frequencies, depend on the mesh. The four-phonon rates are sampled at random, so the lifetime and share of a mode that is scattered mostly that way can be far off.", "Tunnelling between branches is in the conductivity, and is left out of the shares of the heat and of the medians.", "The grains' walls are taken to scatter every phonon. The values by axis within one grain have the bulk crystal's tunnelling.", "Wavevectors q are in the reciprocal axes of the conventional cell.", "The remaining notes are on the crystal's structure and ground state.", "r²SCAN puts Cu's and Ag's filled d levels too high, so such a compound's gap is typically 0.6 to 1.1 eV too narrow, and can close."], "caution": "Some of these results are doubtful; see the notes after them.", "values": {"conductivity_W_per_m_K": 3.1, "conductivity_by_axis_W_per_m_K": {"a": 3.3, "b": 3.3, "c": 2.6}, "isotopically_pure_conductivity_W_per_m_K": 3.1, "conductivity_in_100_nm_grains_W_per_m_K": 1.8, "conductivity_by_axis_within_one_100_nm_grain_W_per_m_K": {"a": 2.0, "b": 2.0, "c": 1.4}, "frequency_below_which_heat_is_carried_in_100_nm_grains_cm-1": {"50%": 47, "90%": 98}, "percent_of_heat_by_the_lowest_three_branches_in_100_nm_grains": 72, "lattice_thermal_diffusivity_mm2_per_s": 1.7, "isochoric_heat_capacity_MJ_per_m3_K": 1.88, "heat_carriers": {"median_free_path_nm": 74, "median_speed_km_per_s": 2.4, "median_lifetime_ps": 25, "percent_of_heat_capacity_that_carries_half_the_heat": 0.36}, "frequency_below_which_heat_is_carried_cm-1": {"50%": 31, "90%": 81}, "percent_of_heat_by_frequency_cm-1": {"0 to 20": 20, "20 to 40": 44, "40 to 60": 17, "60 to 80": 9, "80 to 100": 5, "100 to 120": 2, "over 120": 4}, "percent_of_heat_by_branch": {"1": 34, "2": 29, "3": 21, "4": 3, "5": 2, "6": 2, "7 to 24": 9}, "modes_that_carry_the_most_heat": [{"branch": 3, "at": "q = (1/11, 0, 0)", "equivalent_wavevectors": 4, "frequency_cm-1": 24, "speed_km_per_s": 4.3, "lifetime_ps": 70, "percent_of_heat": 6.2}, {"branch": 1, "at": "q = (1/11, 0, 0)", "equivalent_wavevectors": 4, "frequency_cm-1": 15, "speed_km_per_s": 2.7, "lifetime_ps": 150, "percent_of_heat": 5.2}, {"branch": 1, "at": "q = (1/11, 0, 1/5)", "equivalent_wavevectors": 8, "frequency_cm-1": 15, "speed_km_per_s": 1.9, "lifetime_ps": 130, "percent_of_heat": 4.0}, {"branch": 2, "at": "q = (1/11, 0, 0)", "equivalent_wavevectors": 4, "frequency_cm-1": 16, "speed_km_per_s": 2.7, "lifetime_ps": 110, "percent_of_heat": 3.9}, {"branch": 2, "at": "q = (1/11, 0, 1/5)", "equivalent_wavevectors": 8, "frequency_cm-1": 23, "speed_km_per_s": 2.7, "lifetime_ps": 54, "percent_of_heat": 3.5}, {"branch": 3, "at": "q = (1/11, 0, 1/5)", "equivalent_wavevectors": 8, "frequency_cm-1": 38, "speed_km_per_s": 4.5, "lifetime_ps": 19, "percent_of_heat": 3.2}, {"branch": 3, "at": "q = (0, 0, 1/5)", "equivalent_wavevectors": 2, "frequency_cm-1": 26, "speed_km_per_s": 4.3, "lifetime_ps": 62, "percent_of_heat": 3.0}, {"branch": 2, "at": "q = (1/11, 1/11, 1/5)", "equivalent_wavevectors": 8, "frequency_cm-1": 21, "speed_km_per_s": 2.1, "lifetime_ps": 84, "percent_of_heat": 2.9}], "heat_capacity_weighted_anharmonic_linewidth_percent_of_frequency": 4.4, "that_linewidth_without_four_phonon_scattering_percent": 2.6, "cubic_forces_at_classical_thermal_displacements_percent_of_harmonic": 29, "four_phonon_percent_of_heat_carrying_phonons_scattering": 25, "tunnelling_percent_of_conductivity": 5}, "structure": {"cell": {"a": 5.542, "c": 11.294}, "sites": [["Cu", "4d", 0, 0.5, 0.25], ["Ga", "2a", 0, 0, 0], ["Al", "2b", 0, 0, 0.5], ["Se", "8i", 0.2481, 0.2481, 0.3728]], "relaxed_in": "r²SCAN", "starting_structure": "a calculated one from the Alexandria database"}, "ground_state": {"method": "r²SCAN", "program": "dft", "energy_above_hull_meV_per_atom": 13, "magnetic_order": "none"}, "notes_on_the_results": {"notes": ["The conductivity would be 35% higher without four-phonon scattering, and 1% lower in the relaxation-time approximation.", "Our own correction for the longest sound waves, which phono3py's mesh samples poorly, gives 16% of the conductivity.", "Tunnelling isn't calculated again for the mean values without four-phonon scattering, with one isotope of each element and in grains, but is held at 0.17 W/(m K).", "By the fitted force constants, the lowest optical mode at Γ is 70 cm⁻¹, moving the atoms mostly perpendicular to c, with 42% of its kinetic energy on Se, 34% on Cu and 20% on Ga; and the lowest mode of the waves that double the cell, at q = (1/2, 1/2, 0), is 48 cm⁻¹, moving the atoms mostly perpendicular to c, with 56% of its kinetic energy on Cu and 44% on Se.", "At 600 K its phonons are strongly damped. Heat then also shifts their frequencies, which is left out, and can change the value by a third or more.", "A separate calculation of its harmonic spectrum, by frozen waves, found no imaginary mode at its own wavevectors.", "The remaining notes are on the crystal's structure and ground state.", "Another structure of this formula, one from the Materials Project in space group I-4, lies 12 meV per atom below the crystal."]}, "run_times": {"this_property": ["Drawing of randomly displaced supercells: 1 s on 4 vCPUs (Intel Xeon).", "r²SCAN single point, 66 runs: from 12 s (40 atoms, 9 k-points) to 39 s (40 atoms, 24 k-points) on 16 vCPUs (AMD EPYC), summing to 20 min.", "r²SCAN single point, 78 runs: from 17 s (24 atoms, 9 k-points) to 63 s (24 atoms, 18 k-points) on 4 vCPUs (AMD EPYC), summing to 49 min.", "r²SCAN DFPT permittivity and Born charges with their ground state (8 atoms, 245 k-points, further k-points of its own for the field's response): 50 s on 16 vCPUs (AMD EPYC).", "phono3py and FourPhonon, phonon Boltzmann transport with three-phonon scattering and randomly sampled four-phonon processes, after a fit of force constants to given forces (8 atoms, 1,210 three-phonon q-points): 3.1 min on 16 vCPUs (AMD EPYC).", "Together these used 9.8 vCPU-hours."]}}